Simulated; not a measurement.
{"formula": "CuIn3Sb2Te2", "space_group": "P-4m2", "property": "effective masses", "method": {"name": "r²SCAN+rVV10 without spin–orbit coupling or phonons, as the bare bands' conductivity masses, averaged over each edge's carriers at 300 K", "program": "The DFT code and BoltzTraP2 26.3.1"}, "notes": ["A carrier's mass is the harmonic mean over directions.", "The distance to the next band is the least at one k-point, among the states within 0.1 eV of the edge.", "A density-of-states mass gives the effective density of states at 300 K, and can lie under the conductivity mass where a band isn't parabolic.", "Spin–orbit coupling on its heavy atoms can change the masses markedly.", "Spin–orbit coupling splits a degenerate valence top, and can make the holes' density-of-states mass lighter.", "The remaining notes are on the crystal's structure and ground state.", "r²SCAN+rVV10 puts Cu's and Ag's filled d levels too high, so such a compound's gap is typically 0.6 to 1.1 eV too narrow, and can close.", "With spin–orbit coupling a gap in r²SCAN+rVV10 is usually too narrow, so it needn't be nearer the real one than the gap without."], "caution": "Some of these results are doubtful; see the notes after them.", "structure": {"cell": {"a": 4.519, "c": 12.635}, "sites": [["Cu", "1a", 0, 0, 0], ["In", "1d", 0, 0, 0.5], ["In", "2f", 0.5, 0.5, 0.2373], ["Sb", "2g", 0, 0.5, 0.3683], ["Te", "2g", 0, 0.5, 0.8983]], "relaxed_in": "r²SCAN+rVV10", "starting_structure": "a calculated one, made by putting other elements into a structure from the Materials Project or the Crystallography Open Database and relaxing it with the learned potential PET-OMat"}, "values": {"electron_mass_mₑ": 0.03, "electron_masses_by_direction_mₑ": {"in the ab plane": 0.03, "along c": 0.029}, "electron_density_of_states_mass_mₑ": 0.023, "effective_density_of_conduction_states_at_300_K_per_cm3": 9e+16, "conduction_bottom_at": "Γ", "distance_to_the_next_conduction_band_eV": 1.33, "hole_mass_mₑ": 0.58, "hole_masses_by_direction_mₑ": {"in the ab plane": 0.57, "along c": 0.58}, "hole_density_of_states_mass_mₑ": 1.4, "effective_density_of_valence_states_at_300_K_per_cm3": 4e+19, "valence_top_at": "Γ", "distance_to_the_next_valence_band_eV": 0.0}, "ground_state": {"method": "r²SCAN+rVV10", "program": "dft", "energy_above_hull_meV_per_atom": 13, "magnetic_order": "none"}, "notes_on_the_results": {"notes": ["Two bands meet at the valence top.", "Spin–orbit coupling may invert these bands, which would make these masses false.", "The gap of these bands, 0.13 eV, is well under HSE06's with spin–orbit coupling, 0.31, so a light band's mass is probably too light."], "on_the_method": {"known_error": "Spin–orbit coupling takes much of this crystal's gap, so these masses can be far off, which our tests don't cover."}}, "run_times": {"this_property": ["r²SCAN+rVV10 single point with band energies, 2 runs (8 atoms, 100 k-points): 15 s (bands at 1 k-point) and 19 s (bands at 30 k-points) on 4 vCPUs (AMD EPYC).", "r²SCAN+rVV10 single point with band energies, 5 runs (8 atoms, 100 k-points): from 15 s (bands at 91 k-points) to 35 s (bands at 320 k-points) on 16 vCPUs (AMD EPYC), summing to 2.3 min.", "BoltzTraP2, band interpolation and Boltzmann transport (8 atoms, 4 bands, 548 irreducible k-points): 10 s on 4 vCPUs (Intel Xeon).", "Together these used 39 vCPU-minutes."]}}